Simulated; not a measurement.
{"material": "amorphous Zr₀.₇Al₀.₃O₁.₈₅ on monolayer WS₂", "family": "amorphous insulators on monolayer channels", "design": {"channel": "WS2", "host": "Zr", "guest": "Al", "share": 0.3, "nitrogen": 0}, "what": "one periodic stack of amorphous Zr₀.₇Al₀.₃O₁.₈₅ and monolayer WS₂, with two interfaces", "formula": "Al12W12Zr28H8O78S24", "method": "A stack is periodic, with one perfect trigonal prismatic sheet of 12 formula units between the two faces of a film of the insulator. The film was melted and quenched alone by the learned potential PET-MAD, with every mass set to 25 u, and four hydrogens on each face, which extra anions balance (two H₂O in an oxide). Restraints kept it within 21 Å, the anions apart, and each hydrogen on an anion near its face. That potential, with D3's dispersion, laid the sheet on the film and set the stack's height. Then r²SCAN+rVV10 relaxed its atoms for up to about eight steps at Γ, and r²SCAN at one other k-point lined up the sheet and the film's middle by the potentials at their atoms. The insulator's edges are medians over 6 cells of the glass alone, which PET-MAD quenched and r²SCAN relaxed. They are from PBE0 with 1/ε∞ of exact exchange, in one snapshot of PET-MAD's zero-point and 300 K vibrations. The sheet is cut from the 2H crystal, as r²SCAN+rVV10 relaxes that. Its edges are the free sheet's in HSE06, each moved as spin–orbit coupling moves r²SCAN's. The code is our DFT code, but for the crystal, the spin–orbit shifts and the glass's ε∞, which are VASP's.", "check_against_measurements": {"summary": "This method failed its check, against 20 barriers for holes by photoemission on MoS₂ and WS₂ of one or more layers. A change of insulator was 1.31 eV off (root mean square), where 0.5 was allowed and predicting no change gives 1.28. The values were 1.0 eV off, and the worst, one each of TiO₂ and ZnO, 2.5 eV. Three changes of channel on silica were 0.95 eV off, against 0.57. Six conduction edges by internal photoemission were from 0.4 eV too low to 1.4 eV too high. These figures are from before hydrogen was tethered to the anions in the melt. The channel's gap, which the barrier for electrons subtracts, is unchecked, as are the density, the permittivity and the bonds.", "properties": {}}, "caveats": ["The barriers rest on the dipoles of the film's faces, which the potential and the assumed amount of hydrogen set, and the standard errors leave that out. The potential feels no long-range field, and nothing keeps a film unpolarised. So a stack's barriers are for the film's middle, between faces whose own can differ by 2 eV. An insulator that is grown on a sheet may meet it quite differently, and its screening of the sheet's gap isn't included.", "A stack has a gap if r²SCAN gives it over 0.3 eV at its one k-point. The others are averaged in, and the mean is unsound if they are the majority.", "By our own rule, a cell is partly crystallised if its cations' strongest Bragg peak is over half a perfect crystal's. Glassy ones have 0.15 to 0.4 of it, and some lie between.", "The hybrid's gaps of these glasses can miss those of real films by about 2 eV either way. Silica's is 9.9 eV against a measured 8.9 (Afanas'ev and Stesmans, 2000).", "The quick quench leaves defects in some films, such as molecules of water, or silicon with under four anions."], "against_photoemission": "This very pair wasn't compared. In the check's ZrO₂ on monolayer WS₂, the barrier for holes is 0.57 eV below one group's measured value. This design may miss by another amount.", "this_stack": {"electron_barrier_ev": 2.198, "hole_barrier_ev": 1.742, "r2scan_gap_at_one_k_point_ev": 2.415}, "mean_of_all_stacks": {"electron_barrier_ev": 1.855, "hole_barrier_ev": 2.085, "percent_with_a_gap": 100.0}, "partly_crystallised": false, "strongest_bragg_peak_of_the_cations": 0.273, "closest_pair_across_without_hydrogen": {"atoms": "S–Zr", "angstrom": 2.91}, "hydrogens_on_no_anion": 0, "oxygens_with_two_or_more_hydrogens": 1, "quench_ps": 15.0, "structure_from_learned_potential": {"lattice_angstrom": [[10.97, 0.0, 0.0], [-5.485, 9.5, 0.0], [0.0, 0.0, 23.995]], "sites_fractional": [["W", 0.1496, 0.6508, 0.0579], ["S", 0.8165, 0.318, 0.9922], ["S", 0.8159, 0.3177, 0.1227], ["W", 0.3157, 0.9842, 0.0574], ["S", 0.9832, 0.6511, 0.9926], ["S", 0.9826, 0.6516, 0.1228], ["W", 0.149, 0.151, 0.0578], ["S", 0.8164, 0.8177, 0.992], ["S", 0.8167, 0.8182, 0.1219], ["W", 0.3164, 0.4848, 0.0586], ["S", 0.9837, 0.1515, 0.9919], ["S", 0.9831, 0.1512, 0.1224], ["W", 0.4816, 0.8175, 0.0579], ["S", 0.151, 0.4847, 0.9928], ["S", 0.1492, 0.4841, 0.1232], ["W", 0.4826, 0.318, 0.0574], ["S", 0.1492, 0.9847, 0.9923], ["S", 0.1494, 0.9848, 0.1226], ["W", 0.6498, 0.6521, 0.0573], ["S", 0.3154, 0.3177, 0.9937], ["S", 0.3162, 0.3171, 0.1232], ["W", 0.8178, 0.9849, 0.0571], ["S", 0.4827, 0.6522, 0.9934], ["S", 0.4842, 0.6526, 0.1233], ["W", 0.6501, 0.1523, 0.0573], ["S", 0.3161, 0.8177, 0.9926], ["S", 0.3154, 0.8182, 0.1228], ["W", 0.8167, 0.4842, 0.0574], ["S", 0.4828, 0.1513, 0.9922], ["S", 0.4826, 0.1515, 0.1216], ["W", 0.983, 0.8178, 0.0574], ["S", 0.6497, 0.4849, 0.9924], ["S", 0.6491, 0.485, 0.1217], ["W", 0.983, 0.3177, 0.0574], ["S", 0.6492, 0.9841, 0.9926], ["S", 0.6504, 0.9847, 0.1214], ["O", 0.484, 0.4364, 0.7955], ["O", 0.5359, 0.7509, 0.2733], ["O", 0.8304, 0.6236, 0.7994], ["O", 0.9321, 0.5814, 0.4694], ["O", 0.0021, 0.5854, 0.3596], ["Zr", 0.6723, 0.4525, 0.7662], ["Zr", 0.6292, 0.9366, 0.2405], ["Al", 0.8114, 0.4818, 0.523], ["O", 0.8664, 0.7158, 0.3403], ["Zr", 0.2609, 0.6487, 0.7231], ["O", 0.4255, 0.866, 0.3441], ["Al", 0.4371, 0.3344, 0.8586], ["O", 0.878, 0.0719, 0.4457], ["O", 0.8571, 0.3154, 0.389], ["O", 0.0642, 0.2321, 0.8256], ["Zr", 0.7221, 0.8983, 0.7836], ["O", 0.9557, 0.0125, 0.335], ["O", 0.3688, 0.0619, 0.7005], ["Al", 0.4655, 0.9587, 0.6952], ["O", 0.7517, 0.3061, 0.5044], ["O", 0.1881, 0.1556, 0.4864], ["O", 0.0578, 0.4479, 0.7258], ["O", 0.8231, 0.982, 0.2256], ["Zr", 0.6488, 0.9227, 0.464], ["O", 0.8588, 0.7666, 0.437], ["O", 0.7824, 0.1072, 0.807], ["O", 0.6811, 0.7146, 0.6272], ["O", 0.9836, 0.8272, 0.5382], ["Zr", 0.6167, 0.8437, 0.5989], ["O", 0.4736, 0.741, 0.4447], ["O", 0.1241, 0.1481, 0.2523], ["O", 0.6449, 0.0713, 0.4163], ["O", 0.7199, 0.3064, 0.7579], ["O", 0.082, 0.9418, 0.6733], ["Zr", 0.1137, 0.084, 0.8319], ["Zr", 0.9466, 0.7554, 0.7407], ["O", 0.2473, 0.5898, 0.381], ["O", 0.5948, 0.1296, 0.6581], ["O", 0.5603, 0.4067, 0.6906], ["Zr", 0.1285, 0.9711, 0.5931], ["Zr", 0.3705, 0.2972, 0.5178], ["Al", 0.2075, 0.0253, 0.7272], ["O", 0.9032, 0.5487, 0.5866], ["Zr", 0.7651, 0.1747, 0.7207], ["O", 0.6029, 0.3468, 0.8553], ["O", 0.7655, 0.0364, 0.6272], ["O", 0.702, 0.463, 0.4034], ["O", 0.6234, 0.9664, 0.7274], ["O", 0.4894, 0.2634, 0.4652], ["Zr", 0.1353, 0.3217, 0.7503], ["O", 0.0988, 0.3895, 0.4477], ["O", 0.3215, 0.1461, 0.5874], ["O", 0.4025, 0.6052, 0.6864], ["O", 0.2779, 0.5225, 0.7869], ["O", 0.359, 0.8382, 0.747], ["O", 0.4769, 0.9861, 0.2284], ["O", 0.8206, 0.571, 0.6897], ["Zr", 0.4776, 0.2316, 0.6458], ["O", 0.036, 0.2878, 0.3388], ["Al", 0.1276, 0.1968, 0.3205], ["Zr", 0.6638, 0.2652, 0.425], ["O", 0.4379, 0.8554, 0.6336], ["O", 0.4107, 0.4761, 0.8845], ["O", 0.1437, 0.6873, 0.2676], ["O", 0.7177, 0.5751, 0.5313], ["Zr", 0.2177, 0.7726, 0.3554], ["Zr", 0.3351, 0.4938, 0.6182], ["O", 0.0317, 0.0833, 0.5756], ["O", 0.2511, 0.9469, 0.316], ["Al", 0.8528, 0.8521, 0.3746], ["O", 0.7801, 0.4938, 0.2405], ["Zr", 0.0422, 0.2107, 0.4956], ["Zr", 0.9425, 0.6648, 0.2737], ["Zr", 0.2976, 0.5517, 0.4734], ["O", 0.4106, 0.4524, 0.4585], ["Zr", 0.9812, 0.5239, 0.6598], ["Al", 0.8687, 0.6116, 0.4016], ["O", 0.2321, 0.3913, 0.54], ["O", 0.5693, 0.7353, 0.8187], ["O", 0.9453, 0.1591, 0.7168], ["O", 0.8194, 0.8361, 0.734], ["Zr", 0.1066, 0.753, 0.499], ["Zr", 0.4869, 0.7083, 0.3538], ["O", 0.5223, 0.2496, 0.2496], ["O", 0.0887, 0.6966, 0.7089], ["O", 0.6089, 0.9993, 0.5367], ["O", 0.1866, 0.838, 0.4289], ["Zr", 0.9815, 0.1841, 0.6304], ["O", 0.97, 0.8305, 0.2375], ["Zr", 0.4557, 0.053, 0.3042], ["O", 0.8928, 0.9353, 0.8483], ["O", 0.6844, 0.0771, 0.3037], ["Al", 0.0504, 0.4363, 0.3804], ["O", 0.9289, 0.246, 0.5565], ["Zr", 0.7229, 0.1888, 0.5788], ["O", 0.5138, 0.5471, 0.3506], ["Zr", 0.829, 0.1242, 0.3639], ["O", 0.7206, 0.8381, 0.5243], ["O", 0.1875, 0.5938, 0.6307], ["O", 0.1123, 0.9194, 0.7851], ["O", 0.2913, 0.1748, 0.873], ["O", 0.6423, 0.3273, 0.5924], ["O", 0.4224, 0.6732, 0.5648], ["O", 0.867, 0.3045, 0.6494], ["Al", 0.9718, 0.9882, 0.2528], ["Zr", 0.6899, 0.5426, 0.62], ["Al", 0.2992, 0.7408, 0.585], ["O", 0.221, 0.8515, 0.5728], ["O", 0.2116, 0.1757, 0.7555], ["O", 0.4671, 0.422, 0.595], ["Al", 0.8134, 0.7522, 0.508], ["O", 0.2757, 0.255, 0.3601], ["Zr", 0.4641, 0.3687, 0.3883], ["O", 0.5237, 0.2175, 0.3591], ["O", 0.2129, 0.6539, 0.5172], ["O", 0.1818, 0.3196, 0.6609], ["Al", 0.4385, 0.5638, 0.8165], ["O", 0.6977, 0.8647, 0.3788], ["H", 0.7363, 0.5034, 0.2071], ["H", 0.5185, 0.2222, 0.211], ["H", 0.2082, 0.754, 0.2406], ["H", 0.614, 0.3351, 0.2552], ["H", 0.6331, 0.2848, 0.8699], ["H", 0.3486, 0.4687, 0.9141], ["H", 0.8762, 0.1609, 0.8234], ["H", 0.8685, 0.8424, 0.8613]]}, "structure_after_r2scan": {"lattice_angstrom": [[10.97, 0.0, 0.0], [-5.485, 9.5, 0.0], [0.0, 0.0, 23.995]], "sites_fractional": [["W", 0.1318, 0.6427, 0.0557], ["S", 0.7981, 0.3092, 0.9901], ["S", 0.7987, 0.3097, 0.1212], ["W", 0.2978, 0.9756, 0.0556], ["S", 0.965, 0.6423, 0.9901], ["S", 0.9651, 0.6429, 0.121], ["W", 0.131, 0.1425, 0.0561], ["S", 0.7982, 0.8089, 0.9898], ["S", 0.7989, 0.809, 0.1208], ["W", 0.2983, 0.4764, 0.0568], ["S", 0.9655, 0.1427, 0.9899], ["S", 0.9652, 0.143, 0.1211], ["W", 0.4638, 0.8094, 0.0565], ["S", 0.1325, 0.4761, 0.9905], ["S", 0.1306, 0.4757, 0.1216], ["W", 0.4644, 0.3091, 0.0558], ["S", 0.1311, 0.976, 0.9901], ["S", 0.1313, 0.9757, 0.1212], ["W", 0.6317, 0.6436, 0.0556], ["S", 0.297, 0.3092, 0.9918], ["S", 0.2978, 0.3085, 0.122], ["W", 0.7999, 0.9759, 0.0554], ["S", 0.4644, 0.6444, 0.9914], ["S", 0.4657, 0.6434, 0.122], ["W", 0.6319, 0.1434, 0.0559], ["S", 0.2984, 0.8092, 0.9903], ["S", 0.2966, 0.8092, 0.1216], ["W", 0.7983, 0.4759, 0.0556], ["S", 0.4652, 0.1427, 0.9902], ["S", 0.4641, 0.1422, 0.1206], ["W", 0.9647, 0.809, 0.0555], ["S", 0.6313, 0.4764, 0.9903], ["S", 0.6312, 0.4764, 0.1207], ["W", 0.965, 0.309, 0.0556], ["S", 0.6313, 0.9757, 0.9908], ["S", 0.6337, 0.9761, 0.1206], ["O", 0.4924, 0.4446, 0.7943], ["O", 0.5369, 0.7529, 0.2741], ["O", 0.8404, 0.6304, 0.7982], ["O", 0.9275, 0.5759, 0.4693], ["O", 0.0048, 0.5849, 0.3607], ["Zr", 0.6812, 0.459, 0.7662], ["Zr", 0.6299, 0.9367, 0.2406], ["Al", 0.812, 0.4784, 0.5253], ["O", 0.8736, 0.7192, 0.3409], ["Zr", 0.2686, 0.6552, 0.7229], ["O", 0.4267, 0.8675, 0.3471], ["Al", 0.4437, 0.3389, 0.8564], ["O", 0.8818, 0.0731, 0.4459], ["O", 0.8595, 0.3153, 0.3894], ["O", 0.0756, 0.24, 0.8259], ["Zr", 0.7312, 0.9052, 0.7848], ["O", 0.9562, 0.0126, 0.335], ["O", 0.3788, 0.0696, 0.7014], ["Al", 0.4729, 0.9643, 0.6967], ["O", 0.7532, 0.304, 0.505], ["O", 0.1934, 0.1576, 0.4861], ["O", 0.0662, 0.4545, 0.7259], ["O", 0.8226, 0.9773, 0.2243], ["Zr", 0.6516, 0.9245, 0.4647], ["O", 0.8578, 0.7651, 0.4376], ["O", 0.7908, 0.1155, 0.8079], ["O", 0.6858, 0.7202, 0.6288], ["O", 0.987, 0.8289, 0.5396], ["Zr", 0.6215, 0.8481, 0.5999], ["O", 0.477, 0.7423, 0.4454], ["O", 0.1232, 0.1476, 0.2519], ["O", 0.6479, 0.0722, 0.4168], ["O", 0.734, 0.3172, 0.7568], ["O", 0.0917, 0.9504, 0.6727], ["Zr", 0.1214, 0.0895, 0.832], ["Zr", 0.9556, 0.7628, 0.7392], ["O", 0.2499, 0.5901, 0.3821], ["O", 0.6024, 0.1332, 0.6581], ["O", 0.5671, 0.411, 0.6909], ["Zr", 0.1373, 0.9758, 0.5923], ["Zr", 0.3741, 0.2999, 0.5184], ["Al", 0.2165, 0.0327, 0.727], ["O", 0.9261, 0.5552, 0.583], ["Zr", 0.774, 0.1807, 0.7212], ["O", 0.6081, 0.3477, 0.8523], ["O", 0.7719, 0.0399, 0.6288], ["O", 0.7028, 0.4628, 0.4012], ["O", 0.6305, 0.9728, 0.7293], ["O", 0.4959, 0.2694, 0.4664], ["Zr", 0.1451, 0.3296, 0.7506], ["O", 0.1016, 0.3896, 0.4479], ["O", 0.3326, 0.1483, 0.5867], ["O", 0.4089, 0.6047, 0.6879], ["O", 0.2852, 0.5301, 0.7878], ["O", 0.366, 0.8435, 0.7488], ["O", 0.4729, 0.9802, 0.2299], ["O", 0.8289, 0.5783, 0.6879], ["Zr", 0.4871, 0.2366, 0.6456], ["O", 0.0379, 0.2881, 0.3387], ["Al", 0.1301, 0.1981, 0.32], ["Zr", 0.6665, 0.2667, 0.4252], ["O", 0.4414, 0.8563, 0.6363], ["O", 0.4153, 0.4781, 0.8838], ["O", 0.1501, 0.69, 0.2699], ["O", 0.7241, 0.5783, 0.5339], ["Zr", 0.2181, 0.7734, 0.3589], ["Zr", 0.3395, 0.4969, 0.6191], ["O", 0.0407, 0.0888, 0.5756], ["O", 0.251, 0.947, 0.3195], ["Al", 0.8547, 0.8522, 0.3752], ["O", 0.7848, 0.4967, 0.2398], ["Zr", 0.0465, 0.2117, 0.4959], ["Zr", 0.9486, 0.6666, 0.2741], ["Zr", 0.3002, 0.553, 0.4729], ["O", 0.4145, 0.4547, 0.4584], ["Zr", 0.988, 0.5276, 0.6593], ["Al", 0.8702, 0.6114, 0.4019], ["O", 0.2378, 0.3929, 0.5403], ["O", 0.579, 0.7415, 0.8198], ["O", 0.9535, 0.1647, 0.7181], ["O", 0.8277, 0.844, 0.7343], ["Zr", 0.1013, 0.7405, 0.5033], ["Zr", 0.489, 0.7098, 0.3546], ["O", 0.5367, 0.2463, 0.2492], ["O", 0.0968, 0.7028, 0.7077], ["O", 0.6125, 0.0004, 0.5384], ["O", 0.1819, 0.8287, 0.4334], ["Zr", 0.9873, 0.1856, 0.6313], ["O", 0.9734, 0.8306, 0.2378], ["Zr", 0.4561, 0.0509, 0.3061], ["O", 0.9013, 0.942, 0.8488], ["O", 0.6854, 0.0756, 0.304], ["Al", 0.0523, 0.436, 0.3807], ["O", 0.9331, 0.2451, 0.5568], ["Zr", 0.7299, 0.1914, 0.5793], ["O", 0.5173, 0.5497, 0.3505], ["Zr", 0.8318, 0.1243, 0.3642], ["O", 0.725, 0.8409, 0.5253], ["O", 0.1958, 0.5954, 0.6319], ["O", 0.1196, 0.9255, 0.7842], ["O", 0.2994, 0.1796, 0.8728], ["O", 0.6581, 0.3384, 0.5941], ["O", 0.4295, 0.6781, 0.5666], ["O", 0.8755, 0.3079, 0.6495], ["Al", 0.972, 0.9872, 0.2528], ["Zr", 0.6917, 0.548, 0.6214], ["Al", 0.3052, 0.743, 0.5863], ["O", 0.2238, 0.8499, 0.5746], ["O", 0.2206, 0.1826, 0.7558], ["O", 0.4716, 0.4228, 0.5964], ["Al", 0.8176, 0.755, 0.5091], ["O", 0.2785, 0.2577, 0.3594], ["Zr", 0.4671, 0.3712, 0.3885], ["O", 0.5223, 0.215, 0.3607], ["O", 0.2169, 0.6508, 0.5194], ["O", 0.187, 0.3231, 0.6614], ["Al", 0.4463, 0.571, 0.8164], ["O", 0.7005, 0.8661, 0.3796], ["H", 0.7288, 0.5149, 0.2136], ["H", 0.5329, 0.2108, 0.2119], ["H", 0.2185, 0.7579, 0.2442], ["H", 0.629, 0.3322, 0.2532], ["H", 0.6362, 0.2823, 0.8648], ["H", 0.341, 0.4595, 0.9096], ["H", 0.8837, 0.1693, 0.825], ["H", 0.8762, 0.8486, 0.8615]]}, "definitions": "The barrier for holes is the channel's valence edge less the insulator's, and that for electrons is the insulator's conduction edge less the channel's. By our own rule, the glass's valence edge passes over one filled level for every 20 anions, which in oxides usually puts it 0.2 to 0.7 eV under the highest, and with nitrogen can put it further. Its conduction edge passes over up to as many empty levels that are spread over fewer than ten atoms.", "run_times": ["r²SCAN and HSE06 on the channel in our DFT code, 2 runs (3 to 12 atoms): 22 to 28 s each on 16 vCPUs (AMD EPYC, Intel Xeon).", "melt, quench and vibrations of the glass with PET-MAD, 6 runs (114 atoms): 1,701 to 1,749 s each on 4 vCPUs (AMD EPYC).", "r²SCAN relaxation of the glass in our DFT code, 6 runs (114 atoms): 88 to 669 s each on 16 vCPUs (AMD EPYC).", "levels of the glass in our DFT code, once with HSE06 and twice with dielectric-dependent PBE0, 6 runs (114 atoms): 209 to 320 s each on 16 vCPUs (AMD EPYC).", "melt and quench of the film with PET-MAD, 16 runs (126 atoms): 695 to 2,047 s each on 4 vCPUs (AMD EPYC, Intel Xeon).", "relaxation of the sheet on the film with PET-MAD and D3, 16 runs (162 atoms): 401 to 667 s each on 4 vCPUs (AMD EPYC).", "r²SCAN+rVV10 relaxation of the stack in our DFT code, 16 runs (162 atoms): 51 to 120 s each on 16 vCPUs (AMD EPYC, Intel Xeon)."]}